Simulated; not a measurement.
{"formula": "Cd2SnSiP4", "space_group": "I-4", "property": "band gap under pressure", "method": {"name": "r²SCAN, from cells of slightly less and more volume with the shape and atoms relaxed, at 0 K", "program": "dft", "known_error": "In our tests of r²SCAN on nine mostly stiff crystals without moments, the gap's dE/d ln V was on average 1.0 eV from the measured one and its dE/dP 7 meV per GPa, though a soft crystal's error per GPa can be many times that."}, "notes": ["The slopes leave out spin–orbit coupling, which can change them.", "The remaining notes are on the crystal's structure and ground state.", "The gap in r²SCAN is typically 20 to 30% too narrow, by our tests."], "values": {"gap_slope_with_pressure_meV_per_GPa": 87.0, "gap_slope_with_log_volume_eV": -6.35, "least_direct_gap_slope_with_log_volume_eV": -6.35, "hydrostatic_bulk_modulus_GPa": 73.0}, "structure": {"cell": {"a": 5.811, "c": 11.048}, "sites": [["Cd", "2a", 0, 0, 0], ["Cd", "2c", 0, 0.5, 0.25], ["Sn", "2b", 0, 0, 0.5], ["Si", "2d", 0, 0.5, 0.75], ["P", "8g", 0.2229, 0.2711, 0.6338]], "relaxed_in": "r²SCAN", "starting_structure": "a calculated one, made by putting other elements into a structure from the Materials Project or the Crystallography Open Database and relaxing it with the learned potential PET-OMat"}, "ground_state": {"method": "r²SCAN", "program": "dft", "energy_above_hull_meV_per_atom": 4, "band_gap_eV": 1.58, "band_gap_with_spin_orbit_eV": 1.57, "magnetic_order": "none"}, "notes_on_the_results": {"notes": ["With 2% less and more volume (steps of 0.02 in ln V), and the shape and atoms relaxed, the pressure changes by +1.52 and −1.39 GPa, which is a bulk modulus of 73.0 GPa. Each 1% of volume changes a by 0.33% and c by 0.35%.", "The r²SCAN gap changes by +127 meV when squeezed and by −127 meV when stretched, so dE/d ln V is −6.35 eV and dE/dP is 87.0 meV per GPa.", "The gap stays direct, so the least direct gap has nearly the same slope."]}, "run_times": {"this_property": ["r²SCAN relaxation in a fixed cell, 5 runs (8 atoms, 200 k-points): from 5 s (1 step) to 13 s (3 steps) on 16 vCPUs, summing to 49 s.", "r²SCAN single point with band energies, 3 runs (8 atoms, 4×4×4 k-mesh, bands at 44 k-points): 9 s each on 4 vCPUs (AMD EPYC), summing to 27 s.", "Together these used 15 vCPU-minutes."]}}